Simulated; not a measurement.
{"formula": "SrRhPb", "space_group": "C2/m", "property": "plasma frequency and Fermi velocity", "method": {"name": "r²SCAN", "program": "The DFT code and BoltzTraP2 26.3.1", "known_error": "In our tests on 28 metals, its plasma frequencies missed the measured ones by 13% in the median and were mostly too high, most of all in the magnets Fe and FeSn, at 1.7 and 2.6 times the measured."}, "notes": ["BoltzTraP2 interpolated the bands from 1022 irreducible k-points. The sums over the Fermi surface are at 300 K, without spin–orbit coupling. The plasma frequency is Drude's, unscreened. All electrons are taken to have one mean free path λ, which isn't calculated. Correlations that make electrons heavier are left out."], "values": {"plasma_frequency_eV": 3.32, "rms_fermi_velocity_1e5_m_per_s": 4.94, "resistivity_times_mean_free_path_1e-16_ohm_m2": 23.5, "lowest_plasma_frequency_eV": 1.82, "highest_plasma_frequency_eV": 4.82, "resistivity_times_mean_free_path_along_best_axis_1e-16_ohm_m2": 11.9, "resistivity_times_mean_free_path_along_worst_axis_1e-16_ohm_m2": 60.5}, "structure": {"cell": {"a": 12.533, "b": 4.593, "c": 5.715, "beta": 100.53}, "sites": [["Sr", "4i", 0.1245, 0, 0.3215], ["Rh", "4i", 0.2082, 0, 0.8786], ["Pb", "4i", 0.4057, 0, 0.1883]], "relaxed_in": "r²SCAN", "starting_structure": "a calculated one from the Alexandria database"}, "ground_state": {"method": "r²SCAN", "program": "dft", "energy_above_hull_meV_per_atom": 0, "magnetic_order": "none"}, "notes_on_the_results": {"notes": ["The plasma frequency is 4.82 eV along b, 2.56 at 2° from a and 1.82 at 2° from the normal to the ab plane, with a root mean square of 3.32. On their own k-mesh, these sums have 0.47 states per eV and atom at the Fermi level.", "The resistivity times λ is 11.9 × 10⁻¹⁶ Ω m² along b, 37.0 at 2° from a and 60.5 at 2° from the normal to the ab plane, with a harmonic mean of 23.5."]}, "run_times": {"this_property": ["r²SCAN single point with band energies, 5 runs (6 atoms, 288 k-points): from 8 s (bands at 384 k-points) to 25 s (bands at 1,022 k-points) on 16 vCPUs (Intel Xeon), summing to 80 s.", "BoltzTraP2, band interpolation and Boltzmann transport, 3 runs (6 atoms, 4 bands): from 3 s (139 irreducible k-points) to 6 s (1,022 irreducible k-points) on 4 vCPUs, summing to 12 s.", "Together these used 22 vCPU-minutes."]}}